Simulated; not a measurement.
{"formula": "AuSn4Sb5", "space_group": "I4/mmm", "property": "band gap", "method": {"name": "HSE06, without phonons or spin–orbit coupling", "program": "dft", "known_error": "In our tests HSE06 closed several narrow gaps, of up to 0.3 eV, and an optical one of 0.75 eV. A zero can also be false where the real crystal has a lower symmetry."}, "values": {"band_gap_eV": 0.0, "band_gap_with_spin_orbit_eV": null}, "structure": {"cell": {"a": 4.262, "c": 29.974}, "sites": [["Au", "2a", 0, 0, 0], ["Sn", "4e", 0, 0, 0.1965], ["Sn", "4e", 0, 0, 0.4], ["Sb", "2b", 0, 0, 0.5], ["Sb", "4e", 0, 0, 0.0925], ["Sb", "4e", 0, 0, 0.2995]], "relaxed_in": "r²SCAN+rVV10", "starting_structure": "a calculated one from the Alexandria database"}, "ground_state": {"method": "r²SCAN+rVV10", "program": "dft", "energy_above_hull_meV_per_atom": 66, "band_gap_eV": 0.0, "band_gap_with_spin_orbit_eV": 0.0, "magnetic_order": "none"}, "notes_on_the_results": {"notes": ["HSE06 with spin–orbit coupling wasn't run, since so plain a metal would have no gap with it either."]}, "run_times": {"this_property": ["HSE06 single point with band energies (10 atoms, 81 k-points, bands at 7 k-points): 58 s on 16 vCPUs (Intel Xeon)."]}}